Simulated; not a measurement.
{"material": "amorphous Dy₀.₇Ga₀.₃O₁.₅ on 4H-SiC", "family": "amorphous insulators on GaN and silicon carbide", "design": {"channel": "4H-SiC", "host": "Dy", "guest": "Ga", "share": 0.3, "nitrogen": 0}, "what": "one cell of amorphous Dy₀.₇Ga₀.₃O₁.₅", "formula": "Dy28Ga12O60", "method": "Quenched from the melt with the learned potential PET-MAD, which also gave the vibrations, and relaxed with its cell in r²SCAN (our DFT code). The gap with vibrations is from one snapshot, so its difference from the gap at rest is noisy. A gap is at Γ. It passes over one filled level for every 20 anions, and up to as many empty ones that are spread over fewer than ten atoms. The optical permittivity is from r²SCAN in VASP.", "check_against_measurements": {"summary": "Barriers for holes were compared with 18 photoemission values from three groups, mostly of simple oxides on GaN. A change of insulator within one group's values was 0.63 eV off, against 1.03 eV for predicting no change, but among the metal oxides alone it was hardly better than predicting no change. Barriers for electrons failed the same check (1.6 eV off, no better than no change), and oxynitrides, the interface's own dipole and the other properties are unchecked.", "properties": {"barrier for holes": {"bar": "missed, with an error in a change of 0.63 eV, where 0.5 was allowed and predicting no change gives 1.03", "least_change_taken_as_resolved": "0.65 eV"}}, "failed": {"barrier for electrons": "an error in a change of 1.63 eV, against a bar of 0.50 and 1.60 for predicting no change"}}, "known_limit": "Against 12 measured cases on GaN and SiC, ten of this method's conduction edges were within about 0.8 eV, as often high as low. MgO's was about 3 eV too low, and that of an oxide of Al and Ti 1.5 eV too high. So a change in the barrier for electrons between insulators was no better than predicting none. Where our DFT code holds a lanthanide's 4f shell in the core, it uses pslibrary's PAW files with an added f projector. That projector was set by agreement with VASP, so a repeat in VASP isn't wholly independent.", "caveats": ["The learned potential treated Dy as Y. DFT has Dy with its 4f shell in the core, so the edges leave out any 4f levels.", "By our own rule, a cell is partly crystallised if its cations' strongest Bragg peak is over half a perfect crystal's. Glassy ones have 0.15 to 0.4 of it, and some lie between.", "The hybrid's gaps of these glasses can miss those of real films by about 2 eV either way. Silica's is 9.9 eV against a measured 8.9 (Afanas'ev and Stesmans, 2000), and MgO's barriers on GaN are 2.3 eV for holes and 0.1 for electrons, against a measured 1.2 and 2.8 (Supardan and colleagues, 2019)."], "quench_ps": 13.8, "partly_crystallised": false, "density_g_cm3": 7.482, "optical_permittivity_zz": 3.686, "gap_ev": {"r2scan": 3.605, "hse06": 4.655, "dielectric_dependent_pbe0": 5.59, "dielectric_dependent_pbe0_with_vibrations": 5.441}, "cations": {"Dy": {"anions_around": 6.643, "median_bond_angstrom": 2.305}, "Ga": {"anions_around": 4.083, "median_bond_angstrom": 1.858}}, "largest_force_left_ev_angstrom": 0.016, "structure_from_learned_potential": {"lattice_angstrom": [[11.273, 0.0, 0.0], [0.0, 11.273, 0.0], [0.0, 0.0, 11.273]], "sites_fractional": [["O", 0.5553, 0.4041, 0.7277], ["Dy", 0.1667, 0.2257, 0.195], ["Dy", 0.5251, 0.1108, 0.5102], ["Dy", 0.8767, 0.3947, 0.2865], ["O", 0.1892, 0.5873, 0.1011], ["O", 0.8417, 0.9279, 0.6937], ["O", 0.1238, 0.6263, 0.5948], ["Dy", 0.8184, 0.703, 0.2508], ["Dy", 0.2644, 0.6871, 0.7279], ["Ga", 0.0153, 0.5934, 0.7112], ["O", 0.8874, 0.7272, 0.4518], ["O", 0.0768, 0.0985, 0.6325], ["Dy", 0.4853, 0.2129, 0.8228], ["Dy", 0.3591, 0.4316, 0.1068], ["O", 0.0088, 0.1025, 0.1607], ["O", 0.5706, 0.9244, 0.5097], ["O", 0.5917, 0.0363, 0.1984], ["O", 0.7317, 0.5144, 0.3278], ["Dy", 0.4812, 0.7615, 0.4216], ["O", 0.7088, 0.4039, 0.5428], ["Dy", 0.3059, 0.7492, 0.147], ["Dy", 0.7677, 0.0879, 0.25], ["O", 0.0209, 0.3628, 0.1626], ["O", 0.7053, 0.5738, 0.865], ["O", 0.2379, 0.4206, 0.2849], ["Ga", 0.7802, 0.2597, 0.5089], ["O", 0.424, 0.2903, 0.5063], ["Ga", 0.9897, 0.214, 0.7133], ["O", 0.331, 0.2768, 0.7212], ["Dy", 0.7511, 0.0745, 0.8151], ["O", 0.8304, 0.2231, 0.6632], ["O", 0.6587, 0.2107, 0.4066], ["Dy", 0.5626, 0.3948, 0.3761], ["O", 0.346, 0.5118, 0.7462], ["O", 0.3286, 0.0497, 0.5282], ["O", 0.4566, 0.3763, 0.9507], ["O", 0.664, 0.4756, 0.0822], ["Dy", 0.9114, 0.2251, 0.0225], ["O", 0.4741, 0.5706, 0.2814], ["O", 0.394, 0.8622, 0.2882], ["O", 0.3815, 0.9763, 0.7845], ["Ga", 0.4435, 0.0435, 0.1224], ["Dy", 0.0022, 0.075, 0.4554], ["O", 0.8719, 0.3933, 0.924], ["Ga", 0.4243, 0.4114, 0.6313], ["O", 0.3778, 0.7995, 0.5922], ["Dy", 0.2321, 0.223, 0.5609], ["O", 0.4441, 0.8904, 0.0487], ["O", 0.4915, 0.3304, 0.2102], ["Dy", 0.7486, 0.3958, 0.7542], ["O", 0.9156, 0.2626, 0.4194], ["O", 0.4297, 0.5221, 0.4997], ["Ga", 0.5728, 0.5968, 0.1486], ["O", 0.6632, 0.7278, 0.1324], ["O", 0.8963, 0.6275, 0.067], ["O", 0.6728, 0.7317, 0.6374], ["O", 0.0943, 0.333, 0.6945], ["O", 0.1374, 0.8572, 0.1873], ["O", 0.2193, 0.3205, 0.0255], ["Dy", 0.0805, 0.7159, 0.4306], ["O", 0.7837, 0.2674, 0.1715], ["O", 0.4908, 0.1318, 0.9948], ["O", 0.5861, 0.0893, 0.6931], ["O", 0.1205, 0.561, 0.8358], ["O", 0.8485, 0.8958, 0.1918], ["Dy", 0.2476, 0.974, 0.3359], ["Dy", 0.7846, 0.7386, 0.7908], ["Dy", 0.2144, 0.3888, 0.8399], ["Ga", 0.3754, 0.8603, 0.9041], ["O", 0.2565, 0.6731, 0.3478], ["Dy", 0.6119, 0.2756, 0.0656], ["Ga", 0.3286, 0.5328, 0.3693], ["O", 0.2433, 0.7734, 0.9394], ["Dy", 0.0171, 0.9381, 0.7828], ["O", 0.669, 0.7381, 0.3884], ["Dy", 0.5426, 0.8756, 0.7025], ["O", 0.4508, 0.7378, 0.8169], ["O", 0.6768, 0.2501, 0.8722], ["Dy", 0.507, 0.5493, 0.8686], ["Ga", 0.1046, 0.501, 0.2061], ["O", 0.3068, 0.0909, 0.1899], ["Dy", 0.6638, 0.9062, 0.0585], ["O", 0.0962, 0.9093, 0.4356], ["O", 0.4387, 0.6085, 0.0497], ["O", 0.9945, 0.5704, 0.3038], ["O", 0.7719, 0.0758, 0.0212], ["O", 0.1618, 0.162, 0.3836], ["O", 0.9761, 0.7361, 0.7967], ["Ga", 0.2958, 0.938, 0.641], ["O", 0.9999, 0.8899, 0.9729], ["O", 0.8219, 0.0285, 0.4238], ["O", 0.8647, 0.5513, 0.675], ["Dy", 0.0635, 0.6974, 0.9765], ["Dy", 0.753, 0.5938, 0.5129], ["Dy", 0.7632, 0.8721, 0.5089], ["O", 0.67, 0.888, 0.8634], ["Ga", 0.0018, 0.9379, 0.1282], ["O", 0.1705, 0.8643, 0.7023], ["O", 0.9529, 0.1302, 0.8493], ["Ga", 0.7981, 0.5201, 0.9958]]}, "structure_after_r2scan": {"lattice_angstrom": [[11.184, -0.031, -0.154], [-0.031, 11.074, -0.272], [-0.154, -0.272, 11.381]], "sites_fractional": [["O", 0.5957, 0.4806, 0.6845], ["Dy", 0.1714, 0.2332, 0.2077], ["Dy", 0.5237, 0.1025, 0.5202], ["Dy", 0.8884, 0.4062, 0.3127], ["O", 0.1915, 0.5935, 0.1012], ["O", 0.8532, 0.9319, 0.7045], ["O", 0.1255, 0.5901, 0.5982], ["Dy", 0.8242, 0.7105, 0.2635], ["Dy", 0.2482, 0.6781, 0.7344], ["Ga", 0.0272, 0.5293, 0.707], ["O", 0.8884, 0.7262, 0.4674], ["O", 0.0676, 0.1022, 0.6301], ["Dy", 0.453, 0.1803, 0.811], ["Dy", 0.3651, 0.4332, 0.1001], ["O", 0.0139, 0.1089, 0.1614], ["O", 0.565, 0.9149, 0.5155], ["O", 0.5964, 0.0447, 0.194], ["O", 0.7422, 0.5338, 0.3009], ["Dy", 0.4745, 0.7617, 0.4178], ["O", 0.7619, 0.4009, 0.4799], ["Dy", 0.3091, 0.7589, 0.1322], ["Dy", 0.7666, 0.1066, 0.2672], ["O", 0.0165, 0.3674, 0.1714], ["O", 0.7127, 0.5889, 0.8764], ["O", 0.2417, 0.4228, 0.2739], ["Ga", 0.7847, 0.2361, 0.5002], ["O", 0.4279, 0.263, 0.6052], ["Ga", 0.9849, 0.2174, 0.7171], ["O", 0.262, 0.2084, 0.7676], ["Dy", 0.7502, 0.0796, 0.8157], ["O", 0.8242, 0.23, 0.6622], ["O", 0.6378, 0.2098, 0.4109], ["Dy", 0.5994, 0.3927, 0.3258], ["O", 0.3489, 0.5004, 0.725], ["O", 0.3257, 0.0398, 0.5258], ["O", 0.4222, 0.3813, 0.9191], ["O", 0.6391, 0.4816, 0.0671], ["Dy", 0.9233, 0.2333, 0.0343], ["O", 0.4735, 0.569, 0.2666], ["O", 0.3925, 0.8618, 0.2846], ["O", 0.3741, 0.9713, 0.7806], ["Ga", 0.4465, 0.0578, 0.1217], ["Dy", 0.0022, 0.0661, 0.4531], ["O", 0.8442, 0.3872, 0.9451], ["Ga", 0.4535, 0.4287, 0.619], ["O", 0.3821, 0.7822, 0.5953], ["Dy", 0.2312, 0.2172, 0.5821], ["O", 0.4449, 0.8955, 0.0477], ["O", 0.4924, 0.3156, 0.182], ["Dy", 0.7529, 0.4013, 0.7643], ["O", 0.911, 0.2325, 0.3936], ["O", 0.4546, 0.4682, 0.4631], ["Ga", 0.5685, 0.6147, 0.1434], ["O", 0.6694, 0.7392, 0.1367], ["O", 0.9014, 0.6319, 0.0795], ["O", 0.6858, 0.7385, 0.647], ["O", 0.0702, 0.3563, 0.6987], ["O", 0.1385, 0.8614, 0.1651], ["O", 0.2118, 0.3203, 0.0371], ["Dy", 0.0877, 0.7114, 0.4581], ["O", 0.7656, 0.2897, 0.1961], ["O", 0.4907, 0.1276, 0.9868], ["O", 0.5842, 0.0674, 0.6989], ["O", 0.1257, 0.5526, 0.8446], ["O", 0.8458, 0.918, 0.2003], ["Dy", 0.2439, 0.9753, 0.3283], ["Dy", 0.8056, 0.7436, 0.7979], ["Dy", 0.2257, 0.377, 0.8563], ["Ga", 0.3755, 0.8646, 0.9027], ["O", 0.2711, 0.6718, 0.3791], ["Dy", 0.6261, 0.2709, 0.0417], ["Ga", 0.3391, 0.5269, 0.363], ["O", 0.233, 0.789, 0.9273], ["Dy", 0.0301, 0.9363, 0.7863], ["O", 0.6678, 0.7356, 0.3974], ["Dy", 0.5444, 0.8629, 0.7067], ["O", 0.4453, 0.7338, 0.8203], ["O", 0.6429, 0.2615, 0.8454], ["Dy", 0.5109, 0.5538, 0.8647], ["Ga", 0.1053, 0.5097, 0.2016], ["O", 0.3098, 0.0954, 0.1938], ["Dy", 0.6722, 0.9156, 0.0598], ["O", 0.0891, 0.9014, 0.4099], ["O", 0.434, 0.6193, 0.0414], ["O", 0.0087, 0.5821, 0.3125], ["O", 0.7643, 0.1095, 0.0173], ["O", 0.1635, 0.1629, 0.3937], ["O", 0.998, 0.7379, 0.796], ["Ga", 0.2965, 0.9231, 0.6307], ["O", 0.971, 0.8913, 0.9713], ["O", 0.8021, 0.047, 0.4552], ["O", 0.8662, 0.5468, 0.6837], ["Dy", 0.0609, 0.7019, 0.9777], ["Dy", 0.7477, 0.5933, 0.5205], ["Dy", 0.7619, 0.8735, 0.5224], ["O", 0.677, 0.8933, 0.8674], ["Ga", 0.9963, 0.9435, 0.1262], ["O", 0.158, 0.8502, 0.6615], ["O", 0.9557, 0.1434, 0.8543], ["Ga", 0.7878, 0.5314, 0.0117]]}, "run_times": ["r²SCAN and HSE06 on the channel's crystal in our DFT code (8 atoms): 8 s on 16 vCPUs (Intel Xeon).", "melt, quench and vibrations of the glass with PET-MAD, 6 runs (100 atoms): 1,215 to 1,821 s each on 4 vCPUs (AMD EPYC, Intel Xeon).", "r²SCAN relaxation of the glass in our DFT code, 6 runs (100 atoms): 254 to 564 s each on 16 vCPUs (AMD EPYC, Intel Xeon).", "levels of the glass in our DFT code, once with HSE06 and twice with dielectric-dependent PBE0, 6 runs (100 atoms): 234 to 419 s each on 16 vCPUs (AMD EPYC).", "melt and quench of the insulator on the channel with PET-MAD, 10 runs (280 atoms): 932 to 1,899 s each on 16 vCPUs (AMD EPYC).", "r²SCAN relaxation of the stack in our DFT code, 10 runs (376 atoms): 204 to 371 s each on 16 vCPUs (AMD EPYC)."]}